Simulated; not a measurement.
{"formula": "CuI", "space_group": "P4/nmm", "property": "one free layer's structure and bands, and the energy to peel it off the crystal", "method": {"name": "r²SCAN+rVV10, with HSE06 for the gap that is marked so", "program": "dft", "known_error": "In our tests its exfoliation energies lay within the wide scatter of measurements for three crystals and 35% under the one measurement for a fourth, the gaps of 11 monolayers were on average a fifth narrower than tunnelling spectra give on a substrate (which itself narrows them), and the ionisation energies of three dichalcogenides were within 0.15 eV of the usual values on a substrate, so that with the narrow gaps their affinities came out 0.4 to 0.6 eV too large, while wide-gap BN's ionisation energy was 1.5 eV too small. Those tests were all without HSE06."}, "notes": ["The layer's other figures leave out spin–orbit coupling.", "The shortest contact between the crystal's layers is I–I.", "The layer was relaxed with about 14 Å of vacuum between its images, keeping its symmetry, and wasn't tested for distortions or unstable vibrations. Its cell is converged to about 0.3% by its stress, with any steps made between relaxations in fixed cells.", "The space group and the ground state are the bulk crystal's, as are the sizes of the errors in the later notes, though their warnings about the method hold for the layer too.", "The remaining notes are on the crystal's structure and ground state.", "r²SCAN binds monovalent Cu in halides too weakly against divalent Cu and the metal, by 0.3 to 0.5 eV for each Cu atom in our tests against measurement. So it makes the real CuCl, CuBr and CuI unstable, and halides with less Cu too stable.", "r²SCAN+rVV10 puts Cu's and Ag's filled d levels too high, so such a compound's gap is typically 1 to 2 eV too narrow, and can close.", "With spin–orbit coupling a gap in r²SCAN+rVV10 is usually too narrow, so it needn't be nearer the real one than the gap without."], "caution": "Some of these results are doubtful; see the notes after them.", "structure": {"free_layer": {"layer_group_in_its_standard_setting": "p4/nmm", "cell": {"a": 4.037, "b": 4.037, "gamma": 90.0}, "columns": ["element", "x", "y", "height_Å"], "atoms": [["Cu", 0.0, 0.5, 0.0], ["Cu", 0.5, 0.0, 0.0], ["I", 0.5, 0.5, -1.705], ["I", 0.0, 0.0, 1.705]], "relaxed_in": "r²SCAN+rVV10"}, "bulk_crystal": {"origin_choice": 2, "cell": {"a": 4.055, "c": 6.353}, "sites": [["Cu", "2a", 0.75, 0.25, 0], ["I", "2c", 0.25, 0.25, 0.2665]], "relaxed_in": "r²SCAN+rVV10", "starting_structure": "a calculated one from the Materials Project"}}, "values": {"exfoliation_energy_meV_per_Å2": 16.7, "exfoliation_energy_meV_per_atom": 69, "layer_band_gap_eV": 2.6, "layer_gap_is_direct": true, "layer_valence_top_at": "Γ", "layer_conduction_bottom_at": "Γ", "layer_band_gap_hse06_eV": 3.46, "layer_band_gap_with_spin_orbit_eV": 2.42, "layer_ionisation_energy_eV": 4.9, "layer_electron_affinity_eV": 2.3, "layer_magnetic_order": "none", "layer_thickness_between_outermost_nuclei_Å": 3.41, "layer_strain_when_freed_percent": -0.4, "layer_spacing_in_the_crystal_Å": 6.35, "shortest_contact_between_layers_Å": 4.13}, "ground_state": {"method": "r²SCAN+rVV10", "program": "dft", "energy_above_hull_meV_per_atom": 27, "magnetic_order": "none"}, "notes_on_the_results": {"notes": ["Where the edges lie is less sure than the gap, since other valleys may come close.", "In HSE06, by the DFT code, at the same positions and without spin–orbit coupling, the layer's gap is 3.46 eV, direct or nearly so. The crystal's gap in HSE06 is 2.91 eV.", "In the DFT code's r²SCAN+rVV10, the layer's gap is 2.42 eV with spin–orbit coupling and 2.60 eV without.", "The remaining notes are on the crystal's structure and ground state.", "Another structure of this formula, one from the Materials Project in space group P3m1, lies 13 meV per atom below the crystal."]}, "run_times": {"this_property": ["r²SCAN+rVV10 single point, 5 runs (4 atoms): from 6 s to 8 s (both of those: 180 k-points) on 4 vCPUs (Intel Xeon), summing to 34 s.", "r²SCAN+rVV10 relaxation in a fixed cell, 3 runs (4 atoms, 36 k-points, cell with vacuum): from 9 s (3 steps) to 11 s (4 steps) on 4 vCPUs (Intel Xeon), summing to 29 s.", "r²SCAN+rVV10 single point with band energies, 12 runs (4 atoms, cell with vacuum): from 7 s (32 k-points, bands at 8 k-points) to 17 s (36 k-points, bands at 39 k-points) on 4 vCPUs (Intel Xeon), summing to 1.9 min.", "HSE06 single point (4 atoms, 36 k-points): 8 s on 16 vCPUs (Intel Xeon).", "HSE06 single point with band energies (4 atoms, 108 k-points, bands at 1 k-point): 19 s on 16 vCPUs (Intel Xeon).", "r²SCAN+rVV10+SOC single point with band energies (4 atoms, 32 k-points, bands at 10 k-points, cell with vacuum): 15 s on 4 vCPUs (Intel Xeon).", "r²SCAN+rVV10+SOC single point with band energies (4 atoms, 32 k-points, with a search for the band edges over many further k-points, cell with vacuum): 10 s on 16 vCPUs (Intel Xeon).", "Together these used 23 vCPU-minutes."]}}